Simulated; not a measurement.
{"film": "organosilicate glass (SiCOH) with two methyl groups to three Si", "guest": "Cu", "method": "Plane-wave PAW DFT in our DFT code, at Γ, in fixed periodic cells with one added atom of the guest. Many starts were proposed by a learned potential, and r²SCAN found every structure here, with a cutoff of 330 eV, coarse grids and a held total spin. Energies are single points at those structures, with a free spin and the program's search for lower electronic states, in r²SCAN, r²SCAN+rVV10 and PBEsol at 570 eV, and in HSE06 and DD-PBE0 at 510 eV. (The cutoffs are smooth, and the program's warnings quote their upper ends, 10% higher.) Another method may prefer another site, spin or path than r²SCAN's. DD-PBE0 is PBE0 with 1/ε∞ of exact exchange, here 0.48. A full shell with a wide gap was tested for a magnetic state only in r²SCAN. There is no spin–orbit coupling, and no thermal or zero-point term. A cell's highest filled and lowest empty Kohn–Sham levels are given where they lie at the guest, shifted for its images, which can put them outside the gap.", "cells": "The film is modelled by 5 periodic cells, with no surface, which were chosen from 12 for a low energy and a wide gap. Each was built from chosen groups, with no dangling bond, by Wooten, Winer and Weaire's bond switching on our own rough springs, at a chosen 1.45 g/cm³, so its chemistry is assumed, and a deposited film has more defects. The learned potential PET-MAD-S 1.6 then relaxed each, with or without a brief anneal, and kept whichever of 50 or more local disturbances lowered it, and r²SCAN+rVV10 relaxed it to zero stress. This record uses 4 of them.", "check_against_measurements": "We found no measured energy of solution or charge level to check these against. Ten ions' bonds in silica, two silicate glasses and As₂Se₃ were a mean of 3.7% from those in X-ray absorption, and mostly too long, which missed our mark of 3%. The measured ions have compensating charges nearby, which these lack, and six are in a glass of another composition.", "known_errors": "Cells scatter by a median 0.14 eV, and in 10 trials another seed's first search moved the stablest energy by a mean of 0.15 eV (each about 6% of a typical one), and at worst by 0.65 eV. In cells four times as large, 9 energies at charge +1 moved by a mean of 0.02 eV (about 1%), 16 at +2 by 0.10 eV (2%), and 10 at higher charges by 0.25 eV (5%), and at worst by 0.53 eV. About a tenth of charged sites have a potential that is centred away from the guest, and can be further off. VASP's r²SCAN, at the same structures, differed from 21 energies of solution by a mean of 0.04 eV (1.5%). A search twice as hard found a site over 0.1 eV lower for 16 of 81 charges, and ended that much higher for 3. Real films have rarer and deeper sites, and other defects, than a few small cells do, and their density may differ.", "film_alone": {"atoms_in_a_cell": {"Si": 27, "C": 18, "O": 45, "H": 54}, "density_g_per_cm3": 1.6, "r²SCAN_permittivity_at_Γ_as_a_median_of_three_cells": {"static": 3.08, "optical": 2.09}, "gap_at_Γ_eV": {"r²SCAN": 6.3, "r²SCAN+rVV10": 6.16, "PBEsol": 5.66, "HSE06": 7.13, "DD-PBE0": 9.95}}, "definitions": "An energy of solution is that of moving one atom from its own crystal (fcc Cu, relaxed in each semilocal method on a dense mesh), or from the vacuum, to the lowest site found in a cell. Any electrons go to or from the middle of that method's gap. A real contact sets another Fermi level, and each eV higher adds the charge × 1 eV, so a negative energy needn't mean that the metal dissolves. A charge is the whole cell's, and needn't be the guest's oxidation state. Its images are corrected by Kumagai and Oba's scheme. Charges from −1 to +2 were tried. A learned potential relaxed over 100 starts in a cell, in its voids and its bonds, and at each charge r²SCAN relaxed the lowest few and some others. The guest replaces no atom, so a slow reaction with the film could end lower. A charge has values only if r²SCAN leaves no loose electron, hole or spin in the film in at least half of the cells, though the film's own bonds may take up or give a pair of electrons. A level under 0 or over the gap lies in a band. Two of the film's atoms count as bonded up to 0.33 Å over their covalent radii's sum, unless both are Si, Ge, B or P and they share two or more N, O or C neighbours. A bond is listed as broken or made only if their distance also changes by over 0.5 Å, and a metal's contacts with metals, Si or Ge aren't listed.", "stablest_charge_at_mid-gap": {"r²SCAN": "+1", "r²SCAN+rVV10": "+1", "PBEsol": "+1", "HSE06": "+1", "DD-PBE0": "+1"}, "its_mean_energy_of_solution_eV": {"from_its_crystal": {"r²SCAN": 2.23, "r²SCAN+rVV10": 2.14, "PBEsol": 2.34}, "from_the_free_atom": {"r²SCAN": -1.67, "r²SCAN+rVV10": -1.99, "PBEsol": -1.73, "HSE06": -1.43, "DD-PBE0": -1.79}}, "references'_moments_μB": {"the_free_atom": 1.0}, "mean_charge_levels_over_the_valence_edge_eV": {"r²SCAN": {"+2/+1": -0.07, "+1/−1": 4.09}, "r²SCAN+rVV10": {"+2/+1": -0.06, "+1/−1": 4.11}, "PBEsol": {"+2/+1": -0.4, "+1/−1": 3.7}, "HSE06": {"+2/+1": 0.6, "+1/−1": 4.85}, "DD-PBE0": {"+2/+1": 2.65, "+1/−1": 6.76}}, "methods_agree_on": {"the_stablest_charge": true, "the_sign_from_its_crystal": true, "the_sign_from_the_free_atom": true}, "by_charge": {"−1": {"mean_from_its_crystal_eV": {"r²SCAN": 4.1, "r²SCAN+rVV10": 4.2, "PBEsol": 4.09}, "mean_from_the_free_atom_eV": {"r²SCAN": 0.2, "r²SCAN+rVV10": 0.07, "PBEsol": 0.01, "HSE06": 1.13, "DD-PBE0": 1.78}, "r²SCAN_lowest_sites": {"cell 1": {"from_its_crystal_eV": 4.09, "charge_correction_in_that_eV": 0.54, "film's_bonds_changed": {"broken": {"C–H": 1}}, "neighbours_Å": "H 1.51, C 1.94", "guest's_Bader_charge_e": 0.24, "cell's_moment_μB": 0, "highest_filled_level": {"over_the_film's_valence_edge_eV": 4.7, "share_on_the_guest": 0.79}, "atoms_within_3.6_Å_of_the_guest_xyz": "H -0.63 0.79 -1.12; C 0.76 -1.00 1.48; H -1.98 -1.54 0.06; H -0.06 -1.42 2.07; H 1.36 -0.37 2.14; H 2.43 1.32 0.53; H -1.67 2.36 0.16; H 1.22 2.25 1.37; Si 1.72 -2.35 0.80; O 1.10 -2.97 -0.60; H -2.82 0.48 1.58; C 2.22 2.31 0.95; H -1.69 0.88 -2.84"}, "cell 2": {"from_its_crystal_eV": 4.11, "charge_correction_in_that_eV": 0.54, "film's_bonds_changed": {"broken": {"C–H": 1}}, "neighbours_Å": "H 1.51, C 1.94", "guest's_Bader_charge_e": 0.24, "cell's_moment_μB": 0, "highest_filled_level": {"over_the_film's_valence_edge_eV": 4.83, "share_on_the_guest": 0.8}, "atoms_within_3.6_Å_of_the_guest_xyz": "H 1.42 0.28 -0.45; C -1.82 -0.47 0.46; H -1.88 -1.57 0.44; H -0.22 2.42 0.59; H -2.48 -0.10 -0.33; H 0.73 -2.25 -1.50; H 0.06 -2.99 -0.07; H 2.68 -1.67 0.31; Si -2.44 0.11 2.04; H -0.67 3.13 -0.95; C 0.20 -3.14 -1.14; H 3.06 1.17 0.70; C -0.46 3.37 0.09; O -1.38 0.02 3.32; H 2.88 -0.18 -2.15"}, "cell 3": {"from_its_crystal_eV": 4.11, "charge_correction_in_that_eV": 0.55, "film's_bonds_changed": {"broken": {"C–H": 1}}, "neighbours_Å": "H 1.51, C 1.94", "guest's_Bader_charge_e": 0.21, "cell's_moment_μB": 0, "highest_filled_level": {"over_the_film's_valence_edge_eV": 4.74, "share_on_the_guest": 0.8}, "atoms_within_3.6_Å_of_the_guest_xyz": "H -0.44 0.48 -1.37; C 0.70 -0.54 1.73; H 1.42 0.24 1.98; H 1.26 -1.48 1.62; H 1.57 -1.22 -1.98; H -0.68 2.48 1.29; H -3.07 -0.01 -0.58; Si -0.50 -0.69 3.05; H 2.65 1.81 0.18; H 0.06 3.29 -0.72; O -1.88 0.21 2.89; H 3.11 -0.97 -1.19; H 0.13 -3.00 -1.76; H -1.39 -2.30 -2.33"}, "cell 4": {"from_its_crystal_eV": 4.09, "charge_correction_in_that_eV": 0.55, "film's_bonds_changed": {"broken": {"C–H": 1}}, "neighbours_Å": "H 1.51, C 1.94", "guest's_Bader_charge_e": 0.21, "cell's_moment_μB": 0, "highest_filled_level": {"over_the_film's_valence_edge_eV": 4.61, "share_on_the_guest": 0.83}, "atoms_within_3.6_Å_of_the_guest_xyz": "H -0.20 -1.21 0.89; C 0.36 1.58 -1.06; H 1.46 1.67 -1.13; H 0.00 2.46 -0.51; H -1.17 -2.66 -0.81; Si -0.36 1.60 -2.70; H 0.78 2.46 1.99; H 2.80 0.79 1.60; H 0.39 -0.47 3.28; H 2.78 -1.48 -1.34; H 2.04 -0.76 -2.76"}}}, "0": {"mean_from_its_crystal_eV": {"r²SCAN": 3.43, "r²SCAN+rVV10": 3.44, "PBEsol": 3.6}, "mean_from_the_free_atom_eV": {"r²SCAN": -0.46, "r²SCAN+rVV10": -0.69, "PBEsol": -0.48, "HSE06": 0.22, "DD-PBE0": 0.35}, "r²SCAN_lowest_sites": {"cell 1": {"from_its_crystal_eV": 3.44, "film's_bonds_changed": {"broken": {"C–H": 1}}, "neighbours_Å": "H 1.52, C 1.96, O 2.21", "guest's_Bader_charge_e": 0.62, "cell's_moment_μB": 1.0, "guest's_Hirshfeld_moment_μB": 0.48, "highest_filled_level": {"over_the_film's_valence_edge_eV": 2.88, "share_on_the_guest": 0.35}, "lowest_empty_level": {"over_the_film's_valence_edge_eV": 4.2, "share_on_the_guest": 0.44}, "atoms_within_3.6_Å_of_the_guest_xyz": "H -0.51 -1.39 0.33; C -1.49 1.27 0.11; O 2.02 -0.37 -0.80; H -1.38 1.94 -0.75; H -2.45 0.76 0.05; O 0.43 1.54 2.07; Si -1.11 1.99 1.74; O 1.58 2.12 -1.25; H -0.15 0.21 -2.95; Si 2.06 0.75 -2.01; H -0.02 -2.43 -2.01; Si 2.95 -1.56 -0.08; H 1.12 -3.20 0.06; C 0.87 0.26 -3.33; H -2.78 -2.15 0.62"}, "cell 2": {"from_its_crystal_eV": 3.37, "film's_bonds_changed": {"broken": {"C–H": 1}}, "neighbours_Å": "H 1.53, C 1.94, O 2.17, O 2.57", "guest's_Bader_charge_e": 0.66, "cell's_moment_μB": 1.0, "guest's_Hirshfeld_moment_μB": 0.49, "highest_filled_level": {"over_the_film's_valence_edge_eV": 3.09, "share_on_the_guest": 0.36}, "lowest_empty_level": {"over_the_film's_valence_edge_eV": 4.45, "share_on_the_guest": 0.45}, "atoms_within_3.6_Å_of_the_guest_xyz": "H -0.33 -1.47 -0.25; C 0.38 0.07 1.90; O -0.34 0.74 -2.02; H 1.19 -0.65 2.04; H -0.50 -0.33 2.41; O 1.38 2.06 -0.71; Si 0.51 2.17 -2.09; O -3.17 -0.04 0.34; Si 0.87 1.66 2.64; Si -1.54 0.17 -3.01; H 0.88 -2.85 -1.67; O -2.59 -0.66 -2.15; O -1.53 3.12 0.37"}, "cell 3": {"from_its_crystal_eV": 3.51, "film's_bonds_changed": "none", "neighbours_Å": "O 2.11", "guest's_Bader_charge_e": 0.05, "cell's_moment_μB": 1.0, "guest's_Hirshfeld_moment_μB": 0.72, "highest_filled_level": {"over_the_film's_valence_edge_eV": 3.47, "share_on_the_guest": 0.69}, "lowest_empty_level": {"over_the_film's_valence_edge_eV": 4.93, "share_on_the_guest": 0.59}, "atoms_within_3.6_Å_of_the_guest_xyz": "O -0.08 2.03 -0.58; H 1.65 1.35 1.73; H 0.17 1.85 2.54; Si -0.99 2.31 -1.92; C 1.05 2.21 2.01; O -0.98 1.00 -2.86; Si 0.57 3.13 0.51; H 3.20 -0.57 -0.23; H -3.02 -1.60 0.68; O -1.08 -1.62 -2.89"}, "cell 4": {"from_its_crystal_eV": 3.42, "film's_bonds_changed": {"broken": {"C–H": 1}}, "neighbours_Å": "H 1.53, C 1.90, O 2.01", "guest's_Bader_charge_e": 0.6, "cell's_moment_μB": 1.0, "guest's_Hirshfeld_moment_μB": 0.49, "highest_filled_level": {"over_the_film's_valence_edge_eV": 2.52, "share_on_the_guest": 0.37}, "lowest_empty_level": {"over_the_film's_valence_edge_eV": 3.89, "share_on_the_guest": 0.44}, "atoms_within_3.6_Å_of_the_guest_xyz": "H 0.21 -0.53 -1.42; C 1.56 -0.37 1.01; O -1.88 0.71 -0.05; H 1.25 -0.41 2.06; H 1.91 -1.37 0.73; Si -2.00 2.13 0.83; Si 2.94 0.81 0.78; H -0.57 1.50 2.72; Si -2.93 0.08 -1.21; H -0.24 -3.23 -0.07; H -1.89 -2.06 -1.75; O -0.98 3.22 0.22; H 1.98 -0.85 -2.70; O 3.24 1.17 -0.77; C -1.60 1.83 2.60; C -2.84 -1.73 -1.33"}}}, "+1": {"mean_from_its_crystal_eV": {"r²SCAN": 2.23, "r²SCAN+rVV10": 2.14, "PBEsol": 2.34}, "mean_from_the_free_atom_eV": {"r²SCAN": -1.67, "r²SCAN+rVV10": -1.99, "PBEsol": -1.73, "HSE06": -1.43, "DD-PBE0": -1.79}, "r²SCAN_lowest_sites": {"cell 1": {"from_its_crystal_eV": 2.21, "charge_correction_in_that_eV": 0.49, "film's_bonds_changed": "none", "neighbours_Å": "O 1.92, O 1.96, O 2.44", "guest's_Bader_charge_e": 0.74, "cell's_moment_μB": 0, "highest_filled_level": {"over_the_film's_valence_edge_eV": 1.05, "share_on_the_guest": 0.85}, "atoms_within_3.6_Å_of_the_guest_xyz": "O -0.48 0.33 -1.83; O 0.43 -0.67 1.79; H 0.67 2.12 0.78; O -2.02 -0.26 1.36; O 0.07 -2.17 -1.54; Si -0.98 -0.34 2.61; Si -0.10 -1.07 -2.71; Si 1.57 -1.89 1.70; H 2.30 2.01 0.07; C 1.71 2.48 0.86; Si -0.79 1.86 -2.39; O 2.78 -1.21 0.89; O 0.89 -3.06 0.80; O -1.91 2.54 -1.46; H 2.10 2.14 1.82; H -3.24 0.07 -1.36; O -0.88 1.14 3.23"}, "cell 2": {"from_its_crystal_eV": 2.27, "charge_correction_in_that_eV": 0.5, "film's_bonds_changed": "none", "neighbours_Å": "O 1.97, O 1.99, O 2.41", "guest's_Bader_charge_e": 0.74, "cell's_moment_μB": 0, "highest_filled_level": {"over_the_film's_valence_edge_eV": 1.19, "share_on_the_guest": 0.86}, "atoms_within_3.6_Å_of_the_guest_xyz": "O 1.24 0.50 -1.45; O -0.55 -0.92 1.67; O -2.06 -0.57 -1.11; O -0.22 2.25 1.37; Si 0.76 -1.90 2.06; O 1.24 -2.55 0.66; O -2.17 1.92 -0.36; O 2.79 0.62 0.67; Si 2.60 1.27 -0.80; Si -1.42 -1.70 -2.13; O -0.63 -2.77 -1.20; Si -1.85 2.21 1.21; Si 1.02 -0.05 -3.01; O -0.34 -0.91 -3.05; Si -1.89 -0.51 2.60; O -2.42 0.91 2.02; Si -3.05 0.72 -1.02; O 1.90 -0.90 2.62; Si 0.82 -3.35 -0.71; Si 2.71 0.46 2.28"}, "cell 3": {"from_its_crystal_eV": 2.21, "charge_correction_in_that_eV": 0.49, "film's_bonds_changed": "none", "neighbours_Å": "O 1.89, O 1.90", "guest's_Bader_charge_e": 0.72, "cell's_moment_μB": 0, "highest_filled_level": {"over_the_film's_valence_edge_eV": 0.24, "share_on_the_guest": 0.86}, "atoms_within_3.6_Å_of_the_guest_xyz": "O 0.63 0.49 -1.72; O -0.74 -0.66 1.62; H 1.00 2.14 1.23; Si -2.05 -1.63 1.13; O -1.55 1.84 -1.73; H 1.29 -2.48 -1.03; O -1.54 -2.59 -0.05; Si -0.04 1.92 -2.33; H 2.61 -1.50 -0.35; Si 1.75 -0.53 -2.45; C 2.16 -1.88 -1.28; Si -0.56 -0.02 3.17; O -3.19 -0.63 0.63"}, "cell 4": {"from_its_crystal_eV": 2.22, "charge_correction_in_that_eV": 0.48, "film's_bonds_changed": "none", "neighbours_Å": "O 1.90, O 1.93", "guest's_Bader_charge_e": 0.73, "cell's_moment_μB": 0, "highest_filled_level": {"over_the_film's_valence_edge_eV": 0.43, "share_on_the_guest": 0.87}, "atoms_within_3.6_Å_of_the_guest_xyz": "O 0.74 -1.26 -1.20; O -0.72 1.37 1.15; O 1.38 2.26 0.07; Si 0.34 2.67 1.20; O 2.11 0.84 -1.97; H -2.20 -1.21 1.68; H -2.99 -0.54 0.24; Si 2.12 -0.77 -2.08; Si -0.09 -2.71 -1.57; Si -2.27 1.22 1.81; C -2.88 -0.43 1.32; O -0.83 -3.14 -0.20; Si 2.33 2.27 -1.25; H -2.76 1.90 -1.21"}}}, "+2": {"mean_from_its_crystal_eV": {"r²SCAN": 5.45, "r²SCAN+rVV10": 5.28, "PBEsol": 5.58}, "mean_from_the_free_atom_eV": {"r²SCAN": 1.55, "r²SCAN+rVV10": 1.14, "PBEsol": 1.5, "HSE06": 1.53, "DD-PBE0": 0.53}, "r²SCAN_lowest_sites": {"cell 1": {"from_its_crystal_eV": 5.36, "charge_correction_in_that_eV": 2.0, "film's_bonds_changed": "none", "neighbours_Å": "O 1.95, O 1.95, O 1.97, O 1.98", "guest's_Bader_charge_e": 1.26, "cell's_moment_μB": 1.0, "guest's_Hirshfeld_moment_μB": 0.69, "lowest_empty_level": {"over_the_film's_valence_edge_eV": -1.26, "share_on_the_guest": 0.68}, "atoms_within_3.6_Å_of_the_guest_xyz": "O 0.72 -0.40 1.76; O -0.13 0.79 -1.78; O -1.47 0.45 1.23; O 0.70 -1.42 -1.19; Si -0.62 0.14 2.63; Si 0.45 -0.57 -2.62; H 1.01 2.60 0.86; Si 2.02 -1.49 1.85; O 1.48 -2.72 0.93; Si 1.38 -2.92 -0.68; Si -0.41 2.35 -2.36; Si -3.11 0.88 0.98; H -2.99 0.74 -1.47; H -3.25 -0.85 -0.72; O 3.22 -0.74 1.10; C -3.52 0.21 -0.68; H 2.61 2.47 0.11"}, "cell 2": {"from_its_crystal_eV": 5.43, "charge_correction_in_that_eV": 2.03, "film's_bonds_changed": "none", "neighbours_Å": "O 1.94, O 2.01, O 2.01, O 2.02, O 2.52", "guest's_Bader_charge_e": 1.26, "cell's_moment_μB": 1.0, "guest's_Hirshfeld_moment_μB": 0.69, "lowest_empty_level": {"over_the_film's_valence_edge_eV": -0.97, "share_on_the_guest": 0.68}, "atoms_within_3.6_Å_of_the_guest_xyz": "O -1.43 1.30 -0.16; O 0.09 -0.14 -2.00; O 1.10 -1.63 0.41; O -0.32 -0.39 1.95; O 1.88 1.27 -1.11; Si 1.03 -1.38 2.08; Si -1.02 -1.34 -2.35; O -2.34 -0.72 -1.60; O 0.11 2.51 1.58; Si -1.46 2.32 1.21; Si 1.47 0.63 -2.53; O -0.43 -2.58 -1.47; Si -2.81 0.69 -0.96; Si 0.99 -2.89 -0.72; Si -1.66 -0.02 2.94; O 2.28 -0.49 2.52; O -2.18 1.40 2.34"}, "cell 3": {"from_its_crystal_eV": 5.63, "charge_correction_in_that_eV": 1.98, "film's_bonds_changed": "none", "neighbours_Å": "O 1.94, O 1.95, O 1.98, O 2.01", "guest's_Bader_charge_e": 1.22, "cell's_moment_μB": 1.0, "guest's_Hirshfeld_moment_μB": 0.66, "lowest_empty_level": {"over_the_film's_valence_edge_eV": -1.1, "share_on_the_guest": 0.65}, "atoms_within_3.6_Å_of_the_guest_xyz": "O -0.15 -0.61 -1.83; O 1.42 1.33 -0.10; O -1.31 -1.02 1.07; O 0.33 0.55 1.90; Si 1.84 1.21 1.52; Si -0.75 -0.53 2.59; H -2.15 1.50 -1.29; Si -1.80 -0.70 -2.28; O -2.51 -1.58 -1.11; Si 2.09 1.77 -1.61; Si 1.26 -0.83 -2.82; Si -2.36 -2.18 0.38; O 2.28 0.32 -2.29; H -0.95 3.12 0.33; H 3.00 -0.91 1.25; C -2.38 1.03 -2.25; O 0.89 2.57 -2.31"}, "cell 4": {"from_its_crystal_eV": 5.37, "charge_correction_in_that_eV": 1.92, "film's_bonds_changed": "none", "neighbours_Å": "O 1.92, O 1.96, O 2.00, O 2.00, O 2.51", "guest's_Bader_charge_e": 1.26, "cell's_moment_μB": 1.0, "guest's_Hirshfeld_moment_μB": 0.68, "lowest_empty_level": {"over_the_film's_valence_edge_eV": -1.02, "share_on_the_guest": 0.67}, "atoms_within_3.6_Å_of_the_guest_xyz": "O -0.27 1.06 1.58; O 0.33 -1.49 -1.24; O -1.82 -0.58 -0.57; O 1.88 0.29 -0.60; O 0.57 -1.31 2.07; Si 1.87 -1.00 -1.66; Si -1.28 -1.76 -1.65; Si -0.17 -0.10 2.83; H 2.79 -0.63 1.62; Si 2.74 1.77 -0.68; Si -3.34 -0.13 0.04; Si -0.53 2.74 1.87; O 1.64 2.81 -1.21; O -3.21 1.45 0.34; O -0.09 3.54 0.58"}}}}, "run_times": ["the guest's starting places, by geometry alone, 4 runs: 13 to 14 s each on 4 vCPUs (AMD EPYC).", "relaxations with a learned potential, and not DFT, 32 runs (145 atoms): 7 to 37 s each on one shared H100.", "relaxations at each charge, in r²SCAN at the searches' cutoff, in our DFT code, 4 runs (145 atoms): 91 to 111 s each on one H200.", "single points in r²SCAN, then r²SCAN+rVV10, then PBEsol, with the search for lower states, in our DFT code, 20 runs (144 to 145 atoms): 49 to 227 s each on 8 vCPUs (AMD EPYC).", "single points in HSE06, then DD-PBE0, with the search for lower states, in our DFT code, 20 runs (144 to 145 atoms): 15 to 47 s each on one H200.", "relaxations at each charge, in r²SCAN at the searches' cutoff, in our DFT code, 3 runs (145 atoms): 334 to 595 s each on 4 vCPUs (AMD EPYC).", "relaxations of the film with the guest taken out, in r²SCAN at the searches' cutoff, in our DFT code, 4 runs (144 atoms): 283 to 406 s each on 4 vCPUs (AMD EPYC).", "the free atom in r²SCAN, in our DFT code (1 atoms): 21 s on 8 vCPUs (AMD EPYC).", "the free atom in r²SCAN+rVV10, in our DFT code (1 atoms): 31 s on 8 vCPUs (AMD EPYC).", "the free atom in PBEsol, in our DFT code (1 atoms): 10 s on 8 vCPUs (AMD EPYC).", "the free atom in HSE06, in our DFT code (1 atoms): 35 s on 8 vCPUs (AMD EPYC).", "the free atom in DD-PBE0, in our DFT code (1 atoms): 70 s on 8 vCPUs (AMD EPYC).", "the guest's own crystal, relaxed in r²SCAN, in our DFT code (1 atoms): 8 s on 8 vCPUs (AMD EPYC).", "the guest's own crystal, relaxed in r²SCAN+rVV10, in our DFT code (1 atoms): 10 s on 8 vCPUs (AMD EPYC).", "the guest's own crystal, relaxed in PBEsol, in our DFT code (1 atoms): 7 s on 8 vCPUs (AMD EPYC)."]}